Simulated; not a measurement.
{"formula": "CuSO4", "space_group": "Pnma", "property": "relaxed structure and ground state", "method": {"name": "revPBE", "program": "dft", "in_general": "The crystal is relaxed with density functional theory in a plane-wave PAW code, using revPBE, a GGA functional, with spin. DFT starts from a learned potential's guess (PET-MAD or PET-OMat) where that lies near the starting structure, and from the starting structure too where the guess goes far. A few collinear magnetic orders are tried wherever a moment survives, and the relaxation keeps the starting symmetry unless such an order lowers it. All this is at 0 K, for perfectly ordered crystals, without zero-point energy, spin–orbit coupling, a Hubbard U or long-range dispersion forces."}, "structure": {"cell": {"a": 8.196, "b": 7.19, "c": 5.425}, "sites": [["Cu", "4a", 0, 0, 0], ["S", "4c", 0.1925, 0.25, 0.3711], ["O", "4c", 0.0911, 0.25, 0.5901], ["O", "4c", 0.3793, 0.25, 0.4372], ["O", "8d", 0.1754, 0.0771, 0.2162]], "relaxed_in": "revPBE", "starting_structure": "a measured one from the Crystallography Open Database", "before_relaxation": {"space_group": "Pnma", "cell": {"a": 8.409, "b": 6.709, "c": 4.833}, "sites": [["Cu", "4a", 0, 0, 0], ["S", "4c", 0.1836, 0.25, 0.4498], ["O", "4c", 0.1293, 0.25, 0.7353], ["O", "4c", 0.3646, 0.25, 0.4385], ["O", "8d", 0.1328, 0.0674, 0.3083]]}}, "values": {"volume_Å3_per_atom": 13.32, "density_g_per_cm3": 3.32, "formation_energy_eV_per_atom": -0.884, "band_gap_eV": 0.64, "least_direct_gap_eV": 0.69, "magnetic_order": "antiferromagnetic", "net_spin_moment_μB_per_formula_unit": 0.0, "largest_atomic_spin_moment_μB": 0.56}, "measured": ["Measured at an unlisted temperature: a = 8.409 Å, b = 6.709 Å and c = 4.833 Å (Wildner and Giester, Mineralogy and Petrology, 1988; COD 9009830). The relaxed volume is 17.2% larger. In the measured cell, the relaxed fractional coordinates put the farthest atom 0.77 Å from its measured place. One Cu atom's 6 nearest O in the measured crystal lie at a mean of 2.11 Å, and in the relaxed one the same atoms lie at a mean of 2.32 Å. One S atom's 4 nearest O in the measured crystal lie at a mean of 1.48 Å, and in the relaxed one the same atoms lie at a mean of 1.51 Å. Either the calculation or the measurement may be at fault, since published coordinates are often much less sure than the cell."], "notes_on_the_results": {"notes": ["Relaxed CuSO₄: space group Pnma, 24 atoms in the primitive cell, 13.32 Å³ per atom, 3.32 g/cm³", "Neighbours: Cu has 4 O (2 at 1.94 and 2 at 2.08 Å) [CuO₄ square]. S has 4 O (1 at 1.45, 2 at 1.51 and 1 at 1.57 Å). O1 has 1 S at 1.45 Å. O2 has 1 S at 1.57 Å and 2 Cu at 2.08 Å. O3 has 1 S at 1.51 Å and 1 Cu at 1.94 Å (S–O–Cu 130°). The shortest Cu–Cu distance is 3.59 Å.", "DFT ends in this structure from a learned potential's guess, which lay near the starting structure.", "Formation energy: −0.884 eV per atom, from fcc Cu (space group Fm-3m), orthorhombic S₈ (space group Fddd) and O₂ molecules.", "Magnetism: antiferromagnetic, with no net moment. Spins are opposed in all of the Cu–Cu pairs at 3.59 Å and in none at 4.91 Å. The spins form alternating (010) layers, 3.6 Å apart. The moments within atomic spheres, whose radii are about 0.4 of each atom's shortest bond and so grow with it, are Cu ±0.56, O3 ±0.04 μB.", "This is the lowest state found from 27 collinear starts. On one structure close to the final one, rougher runs with fewer k-points give the states these energies in meV per Cu, by the share of Cu–Cu pairs that are opposed: this order (all at 3.59 Å and none at 4.91 Å), −72; half at 3.59 Å and half at 4.91 Å, −57; none at 3.59 Å and all at 4.91 Å, −40; all at 3.59 Å and all at 4.91 Å, −35; parallel, 0. With each relaxed and with the full k-points, this state lies 70 meV per Cu below parallel spins. The list leaves out further states, from −19.0 up. In the list, the state at 0 is a metal.", "Band gap (revPBE): 0.64 eV, indirect, from Γ to a point near k = (0.2, 0.33, 0). The least direct gap is 0.69 eV, at Γ. Here k is in the reciprocal axes of the conventional cell."]}, "run_times": {"this_calculation": ["revPBE single point, 12 runs (24 atoms): from 6 s (72 k-points, light settings) to 35 s (80 k-points, spin-polarised, light settings) on 4 vCPUs (AMD EPYC), summing to 4.8 min.", "revPBE single point, 25 runs (spin-polarised): from 6 s (24 atoms, 72 k-points, light settings) to 67 s (48 atoms, 36 k-points, light settings) on 16 vCPUs, summing to 12 min.", "revPBE relaxation, 6 runs (24 atoms, spin-polarised): from 15 s (60 k-points, 2 steps) to 5.0 min (120 k-points, 16 steps) on 16 vCPUs, summing to 13 min.", "revPBE single point with band energies, 2 runs (24 atoms, 120 k-points, spin-polarised): 49 s (bands at 21 k-points) and 67 s (bands at 140 k-points) on 16 vCPUs.", "Together these used 7.5 vCPU-hours."]}}